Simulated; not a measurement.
{"formula": "CaLaMg2", "space_group": "P4/mmm", "property": "orbital make-up of the electronic states", "method": {"name": "r²SCAN, with Löwdin's projections of the states", "program": "our DFT code", "known_error": "In our tests on 61 crystals, our DFT code and VASP agreed within 0.05 eV on a centre and 1 point on a share nine times in ten, but another choice of orbitals often changes a share by 10 to 60% of itself, and typically moves a centre by 0.1 eV, or by 0.3 for an early metal's d and 0.7 for a metal's p."}, "notes": ["Our DFT code projects the states on free atoms' orbitals, made orthogonal by Löwdin's method, and our own script averages over energy, so counts and shares are approximate.", "A shell's centre is the mean energy of the middle 80% of its filled states, over all its element's atoms, and its marks are the means around their 10% and 90% points. Its count includes its share of the bonds, so a formally empty shell has one too.", "Energies are from the Fermi level, and states are counted down to −12 eV, or −17 for La 5d. A shell may have gaps between its marks, so its centre is a mean and needn't be a level. Weight in a distant band can pull a mark far out, and the centre too.", "Densities of states are of both spins, and are converged to about 5%, except beside narrow peaks and in dips. Those at the Fermi level are averaged over about 0.1 eV, so beside a steep edge they take in its tail.", "The rest of the states lies in shells that aren't named, such as most elements' outer s, or in no orbital, as between the atoms. Most metals' empty p shells aren't projected on, so their neighbours' counts and shares take in part of that weight.", "The empty d shell of Ca is projected on for the shares, and not for the counts.", "The d shells of Ca and La are wide enough to take in part of the neighbours' states, so their weight in the filled states and at the Fermi level can be too high.", "The f shell of La is empty in the free atom, so its count is mixed in from other states, and its weight in the filled states and at the Fermi level depends much on the projection."], "values": {"filled_shells": {"La 5d": {"electrons_per_atom": 3.0, "centre_eV": -1.06, "lower_mark_eV": -2.7, "upper_mark_eV": -0.2}, "La 4f": {"electrons_per_atom": 0.1, "centre_eV": -0.58, "lower_mark_eV": -1.6, "upper_mark_eV": -0.1}}, "states_at_the_fermi_level_per_eV_per_atom": 0.58, "mean_states_per_eV_per_atom_in_ranges_from_the_fermi_level": {"−1.5 to 0 eV": 0.76, "−0.3 to 0 eV": 0.73, "0 to 0.3 eV": 0.86, "0 to 1.5 eV": 0.85}, "shares_at_the_fermi_level_percent": {"La 5d": 49, "Ca 3d": 15, "La 4f": 4, "the rest": 32}, "states_at_the_fermi_level_per_eV_per_atom_of_its_element": {"Ca 3d": 0.35, "La 5d": 1.15, "La 4f": 0.088}}, "structure": {"cell": {"a": 5.654, "c": 3.955}, "sites": [["Ca", "1a", 0, 0, 0], ["La", "1c", 0.5, 0.5, 0], ["Mg", "2e", 0, 0.5, 0.5]], "relaxed_in": "r²SCAN", "starting_structure": "a calculated one from the Alexandria database"}, "ground_state": {"method": "r²SCAN", "program": "our DFT code", "energy_above_hull_meV_per_atom": 17, "magnetic_order": "none"}, "notes_on_the_results": {"notes": ["Within 1.5 eV of the Fermi level the density of states, per eV and atom and averaged over about 0.1 eV, is highest (2.03) at the upper end of that range. Within 1.5 eV of the Fermi level it is lowest (0.31) at the lower end of that range.", "The remaining notes are on the crystal's structure and ground state.", "The crystal lies 17 meV per atom above another structure of this formula, one from the Materials Project in space group Fm-3m."]}, "run_times": {"this_property": ["Our DFT code, r²SCAN single point with density of states, 2 runs (4 atoms, 441 k-points, 2,448-point k-mesh for the density of states): 19 to 28 s each on 4 vCPUs (Intel Xeon).", "Of these, the runs added for the analysis of the shells (methods run: r²SCAN) used 76 vCPU-seconds.", "Of these, the runs added for the analysis of the Fermi level (methods run: r²SCAN) used 1.9 vCPU-minutes.", "A calculation may also rest on runs that weren't added for it."]}}